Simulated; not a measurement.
{"formula": "ZnPdP2O7", "space_group": "Imma", "property": "band gap", "method": {"name": "HSE06, without phonons or spin–orbit coupling, but for the values that name the coupling", "program": "dft", "known_error": "We have no test on such crystals, and in our tests on nine compounds of Pd, Pt or Ir without moments, none an oxide, fluoride or chloride, HSE06 missed the measured gap by 0.3 eV on average, either way."}, "notes": ["Coordinates of k are in the reciprocal axes of the conventional cell."], "structure": {"cell": {"a": 5.778, "b": 12.225, "c": 6.86}, "sites": [["Zn", "4a", 0, 0, 0], ["Pd", "4c", 0.25, 0.25, 0.25], ["P", "8h", 0, 0.1334, 0.5807], ["O", "4e", 0, 0.25, 0.688], ["O", "8h", 0, 0.0463, 0.7313], ["O", "16j", 0.2237, 0.1308, 0.4567]], "relaxed_in": "r²SCAN", "starting_structure": "a calculated one from the Materials Project"}, "values": {"band_gap_eV": 2.06, "gap_type": "indirect", "valence_top_at": "Γ", "conduction_bottom_at": "zone-boundary point k = (0, 0.5, 0.5)", "least_direct_gap_eV": 2.15, "least_direct_gap_at": "zone-boundary point k = (0, 0.5, 0.5)", "band_gap_with_spin_orbit_eV": 2.07}, "ground_state": {"method": "r²SCAN", "program": "dft", "energy_above_hull_meV_per_atom": 30, "band_gap_eV": 0.46, "magnetic_order": "none"}, "notes_on_the_results": {"notes": ["The gap with spin–orbit coupling is HSE06's, plus the 0.01 eV that the coupling adds to the gap in r²SCAN on this structure.", "The remaining notes are on the crystal's structure and ground state.", "The crystal's relaxation began in space group Pnma with 44 atoms in the primitive cell, and ended within 0.03 Å of the higher symmetry of space group Imma."]}, "run_times": {"this_property": ["HSE06 single point with band energies (22 atoms, 75 k-points, bands at 6 k-points): 36 s on 16 vCPUs (Intel Xeon).", "r²SCAN+SOC single point with band energies (22 atoms, 72 k-points, with a search for the band edges over many further k-points): 16 s on 16 vCPUs (AMD EPYC).", "Together these used 14 vCPU-minutes.", "Of these, the runs added for a study of the band edges with spin–orbit coupling (methods run: r²SCAN+SOC) used 4.3 vCPU-minutes.", "A calculation may also rest on runs that weren't added for it."]}}